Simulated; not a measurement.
{"material": "amorphous Zr₀.₉P₀.₁O₂.₀₅ on Ge", "family": "amorphous insulators on silicon, germanium and other cubic channels", "design": {"channel": "Ge", "host": "Zr", "guest": "P", "share": 0.1, "nitrogen": 0}, "what": "one cell of amorphous Zr₀.₉P₀.₁O₂.₀₅", "formula": "Zr31O72P4", "method": "Quenched from the melt with the learned potential PET-MAD, which also gave the vibrations, and relaxed with its cell in r²SCAN (our DFT code). The gap with vibrations is from one snapshot, so its difference from the gap at rest is noisy. A gap is at Γ. It passes over one filled level for every 20 anions, and up to as many empty ones that are spread over fewer than ten atoms. The optical permittivity is from r²SCAN in VASP.", "check_against_measurements": {"summary": "This method failed its check, against internal photoemission from one group on 12 channels and photoemission from seven groups on silicon. Between channels, a change in the insulator's conduction edge over the channel's valence edge was 0.68 eV off (root mean square), where 0.5 was allowed and predicting no change gives 0.70. A change of insulator was 0.69 eV off for electrons, against 0.64, and 0.87 for holes, against 0.92. Without silica, both were about twice as far off as predicting no change. Against internal photoemission, the conduction edges of insulators other than silica lay 0.5 eV too low on silicon, on average, and 0.5 eV too high on germanium. Barriers for holes were 0.7 eV too high on average, and Al₂O₃'s and HfO₂'s on silicon 0.9 to 2.3 eV too high. Nine of the alloy channels weren't compared, SiGe among them. The channel's gap, which the barrier for electrons subtracts, is unchecked, as are the density, the permittivity and the bonds.", "properties": {}}, "caveats": ["By our own rule, a cell is partly crystallised if its cations' strongest Bragg peak is over half a perfect crystal's. Glassy ones have 0.15 to 0.4 of it, and some lie between.", "The hybrid's gaps of these glasses can miss those of real films by about 2 eV either way. Silica's is 9.9 eV against a measured 8.9 (Afanas'ev and Stesmans, 2000)."], "quench_ps": 14.1, "partly_crystallised": false, "density_g_cm3": 4.867, "optical_permittivity_zz": 4.12, "gap_ev": {"r2scan": 4.469, "hse06": 5.284, "dielectric_dependent_pbe0": 5.982, "dielectric_dependent_pbe0_with_vibrations": 5.845}, "cations": {"P": {"anions_around": 4.0, "median_bond_angstrom": 1.536}, "Zr": {"anions_around": 6.645, "median_bond_angstrom": 2.131}}, "largest_force_left_ev_angstrom": 0.055, "structure_from_learned_potential": {"lattice_angstrom": [[11.201, 0.0, 0.0], [0.0, 11.201, 0.0], [0.0, 0.0, 11.201]], "sites_fractional": [["Zr", 0.7708, 0.0927, 0.9431], ["O", 0.8345, 0.561, 0.3715], ["O", 0.3186, 0.433, 0.8864], ["Zr", 0.4887, 0.3226, 0.8948], ["O", 0.2284, 0.8154, 0.8856], ["O", 0.3908, 0.0958, 0.1405], ["O", 0.1304, 0.8351, 0.5988], ["O", 0.8718, 0.9315, 0.9563], ["O", 0.0331, 0.0052, 0.4472], ["O", 0.942, 0.7078, 0.6579], ["O", 0.4322, 0.7365, 0.8434], ["O", 0.5193, 0.5112, 0.8544], ["O", 0.5032, 0.3869, 0.0766], ["O", 0.6372, 0.6571, 0.4759], ["Zr", 0.0159, 0.1582, 0.7555], ["P", 0.4723, 0.051, 0.5176], ["Zr", 0.1873, 0.6591, 0.3417], ["O", 0.6461, 0.0986, 0.3], ["Zr", 0.3132, 0.8293, 0.5321], ["Zr", 0.7597, 0.0767, 0.6405], ["O", 0.2932, 0.7114, 0.6729], ["Zr", 0.9972, 0.2212, 0.1024], ["Zr", 0.1204, 0.7112, 0.74], ["O", 0.8362, 0.2756, 0.369], ["O", 0.2248, 0.8442, 0.3719], ["O", 0.0187, 0.8159, 0.8434], ["O", 0.2714, 0.2736, 0.2021], ["Zr", 0.994, 0.1865, 0.4119], ["O", 0.4827, 0.9548, 0.4221], ["O", 0.3645, 0.4195, 0.4066], ["O", 0.5973, 0.4066, 0.4519], ["O", 0.0035, 0.1084, 0.2471], ["Zr", 0.8129, 0.611, 0.5513], ["Zr", 0.8118, 0.3632, 0.7135], ["O", 0.1791, 0.5271, 0.7048], ["Zr", 0.3706, 0.563, 0.7574], ["O", 0.5253, 0.5429, 0.241], ["O", 0.1711, 0.1249, 0.0739], ["O", 0.6907, 0.823, 0.2888], ["Zr", 0.2117, 0.3858, 0.3352], ["P", 0.5895, 0.4636, 0.1495], ["O", 0.9162, 0.4538, 0.5811], ["P", 0.2655, 0.1383, 0.1747], ["Zr", 0.221, 0.4977, 0.0203], ["Zr", 0.7377, 0.9865, 0.2016], ["Zr", 0.4787, 0.0434, 0.9928], ["O", 0.9902, 0.3451, 0.7667], ["Zr", 0.4879, 0.552, 0.4238], ["O", 0.3665, 0.1829, 0.922], ["O", 0.6226, 0.3318, 0.7618], ["Zr", 0.6861, 0.5742, 0.8761], ["Zr", 0.3066, 0.1231, 0.7629], ["Zr", 0.5321, 0.3325, 0.6095], ["O", 0.1321, 0.2878, 0.4712], ["Zr", 0.652, 0.8397, 0.4742], ["O", 0.8428, 0.7705, 0.454], ["O", 0.0323, 0.7484, 0.3222], ["O", 0.4925, 0.8084, 0.5949], ["O", 0.875, 0.3595, 0.089], ["O", 0.6605, 0.7526, 0.8568], ["O", 0.6752, 0.3798, 0.2256], ["O", 0.0871, 0.3794, 0.0291], ["O", 0.3231, 0.6589, 0.0166], ["O", 0.7008, 0.9824, 0.8003], ["O", 0.9179, 0.9783, 0.6997], ["O", 0.8985, 0.8972, 0.2217], ["O", 0.5993, 0.1808, 0.9479], ["O", 0.5756, 0.0268, 0.6095], ["O", 0.8077, 0.4336, 0.8815], ["Zr", 0.8349, 0.8185, 0.8164], ["O", 0.152, 0.0398, 0.814], ["O", 0.7258, 0.5363, 0.6916], ["O", 0.2275, 0.0684, 0.2852], ["O", 0.17, 0.2346, 0.6941], ["O", 0.1339, 0.5264, 0.4452], ["O", 0.3515, 0.0294, 0.5845], ["O", 0.9779, 0.1302, 0.9395], ["O", 0.9316, 0.186, 0.5883], ["O", 0.6993, 0.2403, 0.5683], ["O", 0.2144, 0.5343, 0.2125], ["O", 0.3527, 0.6758, 0.4317], ["O", 0.4861, 0.182, 0.4783], ["O", 0.8171, 0.1865, 0.7863], ["O", 0.8553, 0.6556, 0.9092], ["O", 0.7873, 0.9869, 0.4883], ["Zr", 0.0665, 0.9471, 0.9548], ["Zr", 0.9428, 0.5063, 0.9854], ["O", 0.6668, 0.5401, 0.0661], ["O", 0.4011, 0.8714, 0.0222], ["O", 0.4407, 0.9911, 0.8166], ["O", 0.119, 0.8849, 0.1075], ["Zr", 0.8704, 0.4266, 0.255], ["O", 0.8215, 0.1284, 0.1112], ["Zr", 0.092, 0.3995, 0.6197], ["Zr", 0.6625, 0.2529, 0.377], ["Zr", 0.0869, 0.9359, 0.2742], ["P", 0.3447, 0.7743, 0.9469], ["O", 0.4558, 0.5039, 0.615], ["O", 0.407, 0.269, 0.7165], ["O", 0.7252, 0.8167, 0.6465], ["O", 0.1, 0.5885, 0.9279], ["Zr", 0.9542, 0.8823, 0.55], ["O", 0.9136, 0.584, 0.1535], ["O", 0.6435, 0.9786, 0.0496], ["Zr", 0.8578, 0.726, 0.2717], ["Zr", 0.5582, 0.8623, 0.7517], ["O", 0.0282, 0.3369, 0.2696]]}, "structure_after_r2scan": {"lattice_angstrom": [[11.266, -0.014, -0.182], [-0.014, 11.077, -0.092], [-0.182, -0.092, 11.223]], "sites_fractional": [["Zr", 0.7762, 0.0996, 0.9482], ["O", 0.8269, 0.5576, 0.3654], ["O", 0.3194, 0.4383, 0.8837], ["Zr", 0.49, 0.3262, 0.8919], ["O", 0.2309, 0.818, 0.8902], ["O", 0.3988, 0.1124, 0.1405], ["O", 0.1278, 0.8362, 0.6019], ["O", 0.8778, 0.936, 0.956], ["O", 0.0271, 0.0045, 0.4465], ["O", 0.9396, 0.7074, 0.6564], ["O", 0.435, 0.7414, 0.85], ["O", 0.52, 0.5151, 0.8525], ["O", 0.4905, 0.3932, 0.0741], ["O", 0.6346, 0.6572, 0.476], ["Zr", 0.0166, 0.1596, 0.7596], ["P", 0.4711, 0.0508, 0.518], ["Zr", 0.1831, 0.6558, 0.343], ["O", 0.6368, 0.0992, 0.2915], ["Zr", 0.3115, 0.827, 0.5375], ["Zr", 0.7584, 0.0713, 0.6431], ["O", 0.2923, 0.7143, 0.6775], ["Zr", 0.0148, 0.227, 0.1055], ["Zr", 0.1193, 0.7128, 0.7409], ["O", 0.8304, 0.2705, 0.3633], ["O", 0.2195, 0.8405, 0.3803], ["O", 0.0206, 0.8174, 0.8433], ["O", 0.2394, 0.2539, 0.2057], ["Zr", 0.988, 0.1865, 0.4128], ["O", 0.4849, 0.9532, 0.4229], ["O", 0.3654, 0.4136, 0.3965], ["O", 0.5955, 0.4064, 0.4536], ["O", 0.025, 0.1112, 0.2488], ["Zr", 0.8117, 0.6062, 0.5465], ["Zr", 0.8138, 0.3612, 0.7102], ["O", 0.177, 0.5291, 0.7044], ["Zr", 0.3709, 0.5649, 0.7552], ["O", 0.526, 0.5469, 0.2409], ["O", 0.1798, 0.0998, 0.0621], ["O", 0.6895, 0.8227, 0.2865], ["Zr", 0.2066, 0.3817, 0.3363], ["P", 0.5839, 0.4653, 0.1478], ["O", 0.9144, 0.4511, 0.5778], ["P", 0.2678, 0.1215, 0.1701], ["Zr", 0.2281, 0.503, 0.0201], ["Zr", 0.7375, 0.988, 0.2022], ["Zr", 0.4831, 0.0509, 0.9946], ["O", 0.9921, 0.3501, 0.7694], ["Zr", 0.4854, 0.5506, 0.4219], ["O", 0.3678, 0.1873, 0.9199], ["O", 0.625, 0.3363, 0.7631], ["Zr", 0.6893, 0.5721, 0.8725], ["Zr", 0.3052, 0.124, 0.7616], ["Zr", 0.533, 0.3327, 0.6102], ["O", 0.1309, 0.2841, 0.4715], ["Zr", 0.6503, 0.8407, 0.4706], ["O", 0.8379, 0.7689, 0.4546], ["O", 0.027, 0.7444, 0.3296], ["O", 0.4915, 0.8081, 0.5974], ["O", 0.8808, 0.3537, 0.0801], ["O", 0.665, 0.751, 0.8487], ["O", 0.6669, 0.3748, 0.221], ["O", 0.0956, 0.3804, 0.0331], ["O", 0.3291, 0.6644, 0.0225], ["O", 0.7028, 0.9868, 0.8056], ["O", 0.9197, 0.9805, 0.6983], ["O", 0.8965, 0.8976, 0.2275], ["O", 0.6031, 0.1888, 0.9516], ["O", 0.5718, 0.0315, 0.6151], ["O", 0.8117, 0.4349, 0.8794], ["Zr", 0.8377, 0.8214, 0.8175], ["O", 0.1534, 0.0415, 0.8131], ["O", 0.7273, 0.5363, 0.6877], ["O", 0.2443, 0.0367, 0.2707], ["O", 0.1691, 0.2374, 0.6973], ["O", 0.1357, 0.5233, 0.4459], ["O", 0.3507, 0.0296, 0.5808], ["O", 0.9819, 0.136, 0.9428], ["O", 0.934, 0.1911, 0.5904], ["O", 0.7004, 0.2403, 0.57], ["O", 0.214, 0.531, 0.2136], ["O", 0.3494, 0.6721, 0.4354], ["O", 0.4841, 0.1818, 0.4773], ["O", 0.8197, 0.1874, 0.7866], ["O", 0.8576, 0.6571, 0.9114], ["O", 0.7813, 0.9923, 0.4828], ["Zr", 0.0723, 0.9482, 0.9602], ["Zr", 0.9477, 0.5077, 0.9847], ["O", 0.664, 0.5366, 0.0659], ["O", 0.403, 0.8808, 0.0276], ["O", 0.4428, 0.9939, 0.819], ["O", 0.1076, 0.8708, 0.1107], ["Zr", 0.8594, 0.4224, 0.2453], ["O", 0.8298, 0.1249, 0.1188], ["Zr", 0.0893, 0.3968, 0.621], ["Zr", 0.6587, 0.2503, 0.3783], ["Zr", 0.086, 0.9309, 0.2767], ["P", 0.349, 0.7791, 0.9513], ["O", 0.4522, 0.5031, 0.6128], ["O", 0.4093, 0.2694, 0.7151], ["O", 0.7256, 0.8343, 0.6444], ["O", 0.1032, 0.5898, 0.9286], ["Zr", 0.9542, 0.8807, 0.5494], ["O", 0.9105, 0.5816, 0.1522], ["O", 0.6478, 0.981, 0.0457], ["Zr", 0.8541, 0.7243, 0.2714], ["Zr", 0.5596, 0.8664, 0.7529], ["O", 0.0188, 0.3429, 0.2734]]}, "run_times": ["r²SCAN and HSE06 on the channel's crystal in our DFT code (8 atoms): 44 s on 16 vCPUs (Intel Xeon).", "melt, quench and vibrations of the glass with PET-MAD, 6 runs (107 atoms): 3,050 to 3,135 s each on 4 vCPUs (AMD EPYC).", "r²SCAN relaxation of the glass in our DFT code, 6 runs (107 atoms): 244 to 1,217 s each on 16 vCPUs (AMD EPYC, Intel Xeon).", "levels of the glass in our DFT code, once with HSE06 and twice with dielectric-dependent PBE0, 6 runs (107 atoms): 232 to 484 s each on 16 vCPUs (AMD EPYC, Intel Xeon).", "melt and quench of the insulator on the channel with PET-MAD, 10 runs (226 atoms): 833 to 1,445 s each on 16 vCPUs (AMD EPYC).", "r²SCAN relaxation of the stack in our DFT code, 10 runs (226 atoms): 252 to 714 s each on 16 vCPUs (AMD EPYC, Intel Xeon)."]}